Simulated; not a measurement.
{"formula": "Mg2ZnGa2", "space_group": "Amm2", "property": "optical response and colour of a metal", "method": {"name": "r²SCAN", "program": "dft", "known_error": "In our tests on 21 metals, its reflectance near 633 nm missed the measured one by 4 percentage points in the median, but by 19 to 28 in copper, TiN and AuAl₂, and in an earlier test by 38 in VN."}, "notes": ["The spectrum is that of independent particles, without local fields or spin–orbit coupling. The free electrons' damping isn't calculated, but taken as 0.1 eV. The transitions between bands are smeared by 0.1 eV, and their lifetimes, which would smooth peaks and dips, are left out.", "A reflectance is a flat surface's at normal incidence, and the colour is that of its mirror reflection in daylight. They and ε are means over polarisations. The film is free-standing and has that mean ε, and the sunlight is AM1.5G. The sphere is far smaller than the wavelength, and a value for a range is a mean over photon energy.", "The lowest plasmon is taken as the first energy at which ε₁ rises through zero with an ε₂ under 2, or under 5 if that zero is sharp. The strongest peak of energy loss can lie far higher. Over 8 eV ε₁ often grazes zero, so the plasmon can be many eV wide, and another zero could have counted. Its energy hasn't been tested against measurement."], "structure": {"cell": {"a": 3.146, "b": 4.215, "c": 13.464}, "sites": [["Mg", "2a", 0, 0, 0], ["Mg", "2a", 0, 0, 0.2252], ["Zn", "2b", 0.5, 0, 0.4145], ["Ga", "2b", 0.5, 0, 0.6101], ["Ga", "2b", 0.5, 0, 0.8121]], "relaxed_in": "r²SCAN", "starting_structure": "a calculated one from the Alexandria database"}, "values": {"unscreened_plasma_energy_of_free_electrons_eV": 8.47, "least_unscreened_plasma_energy_over_polarisations_eV": 7.54, "polarisation_of_plasmon_and_onset": "along a", "lowest_plasmon_eV": 12.99, "interband_onset_eV": null, "reflectance_percent": {"450 nm": 80, "550 nm": 80, "633 nm": 79, "650 nm": 79}, "permittivity_at_633_nm": {"ε1": -22, "ε2": 32}, "interband_ε2": {"0.5 eV": 102, "0.75 eV": 43, "1 eV": 35, "1.25 eV": 29, "1.5 eV": 23, "2 eV": 30, "3 eV": 9.8, "5 eV": 2.4}, "plasmonic_quality_−ε1/ε2_at_633_nm": 0.71, "colour_CIELAB": {"L*": 92, "a*": 0, "b*": 0, "C*": 0}, "sunlight_absorbed_by_an_opaque_piece_percent": 19, "daylight_through_a_10_nm_film_percent": 12, "width_of_hyperbolic_range_eV": 0.0, "absorption_of_a_small_sphere_in_water_um2_per_um3": {"400 to 700 nm": 7.0, "700 to 1350 nm": 2.4}, "mean_interband_ε2_from_800_to_2500_nm": 40}, "ground_state": {"method": "r²SCAN", "program": "dft", "energy_above_hull_meV_per_atom": 63, "magnetic_order": "none"}, "notes_on_the_results": {"notes": ["The free electrons' plasma energy is 8.47 eV (9.5 along a, 7.5 along b and 8.3 along c). The plasmon is given for light polarised along a, where the crystal conducts best. With the transitions between bands, the lowest plasmon lies at 12.99 eV, where that polarisation's ε₁ rises through zero and ε₂, with the free electrons' part, is 0.22.", "Up to 8 eV, the mean ε₂ of the transitions between bands has a local peak of 31 at 1.9 eV. For light polarised along a, the ε₂ of the transitions between bands is already over 1 at 0.3 eV, the lowest energy that is looked at, so no onset is given. A clear window, in which it stays under 1 just above the plasmon, is looked for only where the plasmon lies under 5 eV.", "At 633 nm, by axis, ε is −24 + 8.4i along a, 4.5 + 48i along b and −47 + 38i along c. Depending on the polarisation, it reflects 88% along a, 66% along b and 85% along c, a contrast of 22 points.", "Between 0.5 and 5 eV, a small sphere of it in water absorbs with its most prominent peak at 1.45 eV, where its cross-section for each volume is 4.1 μm² per μm³ and ε is −3.3 + 17i for the polarisation that absorbs most. By 5 eV that cross-section has risen further, to 70. The sphere's plasmon needs ε₁ near −3.5 and a small ε₂.", "From 1.49 eV to 2.01 eV, ε₁ is negative for one polarisation and positive for another. But to count as hyperbolic it has to be larger in size than ε₂ in both, and no such range is 0.05 eV wide. Within that stretch it comes nearest at 1.80 eV, where ε is −30 + 8.6i along a, 11 + 34i along b and −40 + 49i along c."]}, "run_times": {"this_property": ["r²SCAN single point with independent-particle optics (5 atoms, 640 k-points, 160-point k-mesh for the optics, 58 bands, k·p interpolation between the k-points): 58 s on 4 vCPUs (AMD EPYC)."]}}